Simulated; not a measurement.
{"formula": "Sr2CrO4", "space_group": "Pna2_1", "property": "Bader charges", "method": {"name": "r²SCAN+U (U = 1 eV on Cr), with Bader's analysis of the density", "program": "our DFT code", "known_error": "In our tests on over 100 crystals, our DFT code's and VASP's mean charges of an element differed by 0.01 e in the median, and by about 0.3 e at most, in perchlorates, where our DFT code's match a calculation with all the electrons."}, "notes": ["A Bader charge is not an oxidation state: in a salt it's usually smaller, and in an alloy it also counts how the atoms share the space.", "Our own script averages the atoms' charges, and gives any maximum of the density on a bond between two like atoms of a non-metal or metalloid to those atoms.", "The remaining notes are on the crystal's structure and ground state.", "A crystal with this formula and space group has been made, but this one began from another, predicted structure, and needn't have the same arrangement of atoms.", "In our tests on oxides, the gap in r²SCAN with a U missed measured ones by 0.5 eV on average, and was about as often too wide as too narrow.", "r²SCAN+U can choose the wrong magnetic order, or give one to a crystal that really has none."], "caution": "The crystal's structure or ground state is in some doubt; see the notes after the results.", "values": {"mean_charges_e": {"Sr": 1.62, "Cr": 1.91, "O": -1.29}, "mean_basin_volumes_Å3": {"Sr": 17.0, "Cr": 8.1, "O": 15.5}}, "structure": {"cell": {"a": 7.198, "b": 10.023, "c": 5.773}, "sites": [["Sr", "4a", -0.01, 0.1996, 0.0116], ["Sr", "4a", 0.1553, 0.4284, 0.5], ["Cr", "4a", 0.2012, 0.0854, 0.4934], ["O", "4a", 0.0243, 0.9532, 0.8967], ["O", "4a", 0.1595, 0.4405, 0.0399], ["O", "4a", 0.2005, 0.6489, 0.7337], ["O", "4a", 0.2604, 0.7103, 0.2045]], "relaxed_in": "r²SCAN+U (U = 1 eV on Cr)", "starting_structure": "a guess, made by putting other elements into another crystal's structure, and relaxing or resizing it with learned potentials"}, "ground_state": {"method": "r²SCAN+U", "program": "our DFT code", "energy_above_hull_meV_per_atom": 15, "magnetic_order": "ferromagnetic", "kind_of_order_is_decided_in_this_method": false}, "notes_on_the_results": {"notes": ["The remaining notes are on the crystal's structure and ground state.", "The crystal's relaxation moved far from the starting structure.", "The crystal lies 15 meV per atom above another structure of this formula, a measured one (COD 1539958) in space group Pna2_1 too but with its atoms arranged differently.", "The magnetic order is undecided, since the lowest states are too close to rank with confidence.", "The gap depends on the order: in r²SCAN+U and on the same k-points, another state, with opposed spins and no net moment, has a gap that is 0.09 eV wider."]}, "run_times": {"this_property": ["Our DFT code, r²SCAN+U single point with Bader charges (28 atoms, 96 k-points, spin-polarised): 2.6 min on 16 vCPUs (Intel Xeon)."]}}